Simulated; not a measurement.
{"formula": "Na5Hf2F13", "space_group": "C2/m", "property": "point defect", "of": {"defect": "Na on Hf's site"}, "method": {"name": "HSE06 supercell at one k-point, with the atoms held where r²SCAN left them after a search in PBEsol, and corrected for its size", "program": "VASP 6.6.1, with our DFT code for the band gap and the permittivities, and pydefect 0.10.1 for the correction"}, "notes": ["Charges from +1 to −3 were calculated, in a supercell of 60 atoms whose images lie 9.9 Å apart. There, at one mean-value k-point, away from Γ, VASP relaxed 21 defect structures with PBEsol, and then, with r²SCAN, the best at each charge that the defect held. A relaxation stops, often at its first step in the second functional, once it is predicted to gain under 4 meV more in the first or 8 meV in the second, and that gain is counted. One that runs out of steps may have up to 50 meV left. The size correction (after Kumagai and Oba) uses a static permittivity of 5.8 to 6.8 by axis.", "The remaining notes are on the crystal's structure and ground state.", "The gap of a halide in r²SCAN is typically 25 to 35% too narrow, by our tests."], "caution": "Some of these results are doubtful; see the notes after them.", "values": {"stable_charges": null, "transition_levels": null}, "structure": {"cell": {"a": 11.526, "b": 5.476, "c": 8.376, "beta": 97.25}, "sites": [["Na", "2a", 0, 0, 0], ["Na", "4i", 0.164, 0, 0.4278], ["Na", "4i", 0.2777, 0, 0.8456], ["Hf", "4i", 0.4268, 0, 0.2558], ["F", "2d", 0, 0.5, 0.5], ["F", "8j", 0.0619, 0.2618, 0.2498], ["F", "8j", 0.1337, 0.2741, 0.9303], ["F", "8j", 0.1814, 0.2624, 0.6429]], "relaxed_in": "r²SCAN", "starting_structure": "a measured one from the Crystallography Open Database"}, "ground_state": {"method": "r²SCAN", "program": "our DFT code", "energy_above_hull_meV_per_atom": 0, "magnetic_order": "none"}, "notes_on_the_results": {"notes": ["VASP then ran HSE06 on five of the defect's structures and on the perfect cell, with the atoms held. Those are the states that were stable in r²SCAN or might become so, and the hybrid hasn't tested any other charge. The valence-band top is the perfect cell's highest level, moved by r²SCAN's step from its k-point to the true top, and the gap of 9.0 eV is HSE06's by our DFT code. These values leave out spin–orbit coupling, which hardly changes the ground state's gap.", "Its levels in HSE06 aren't settled, since not every run finished soundly.", "Counting from the valence-band top, the study from r²SCAN's energies, in the same gap, has (0/−1) at 2.71 eV; (−1/−2) at 3.24 eV; (−2/−3) at 4.21 eV.", "These further numbers aren't settled. By HSE06's own states, at 0 and −3, (0/−3) lies 3.34 eV above the valence-band top."], "on_the_method": {"known_error": "This sort of defect wasn't checked systematically, but donors' levels deeper than 0.1 eV were 0.3 eV from measured ones on average, and anion vacancies' 0.5 eV."}}, "run_times": {"this_property": ["Our DFT code, r²SCAN single point (20 atoms, 36 k-points): 10 s on 4 vCPUs (Intel Xeon).", "Our DFT code, HSE06 single point with band energies (20 atoms, 30 k-points, bands at 2 k-points): 86 s on 16 vCPUs (Intel Xeon).", "Our DFT code, r²SCAN single point with band energies (20 atoms, 72 k-points, bands at 4 k-points): 13 s on 4 vCPUs (Intel Xeon).", "Our DFT code, r²SCAN DFPT Γ-point phonons, permittivity and Born charges with their ground state (20 atoms, 36 k-points, further k-points of its own for the field's response): 45 s on 16 vCPUs (Intel Xeon).", "pydefect, finite-size charge corrections, 30 runs: 1 to 3 s each on 4 vCPUs (AMD EPYC), summing to 67 s.", "Its runs, timed or not, include those on the perfect crystal, and the semilocal search for the defect's structures."]}}